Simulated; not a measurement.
{"formula": "PtAs2", "space_group": "Pa-3", "property": "point defect", "of": {"defect": "N on As's site"}, "method": {"name": "r²SCAN supercell at one k-point, searched from several starting structures in PBEsol, corrected for its size, and set against HSE06's band edges", "program": "VASP 6.6.1, with our DFT code for the band edges and the permittivity, and pydefect 0.10.1 for the correction", "known_error": "This sort of defect wasn't checked systematically, but donors' levels deeper than 0.1 eV were 0.4 eV from measured ones on average, and anion vacancies' 0.6 eV; formation energies were 0.5 eV off for Schottky and Frenkel pairs, nearly all in halides, and a like calculation of neutral oxygen vacancies was 0.8 eV off."}, "notes": ["N₂ is taken as no richer than at 1000 K and 1 bar, and all else is at 0 K.", "An electron that might trap itself beside it wasn't sought. Only the nearest neighbours are listed, so longer bonds may be left out."], "caution": "The crystal's structure or ground state is in some doubt; see the notes after the results.", "values": {"host_band_gap_eV": 0.61, "stable_charges": [0], "transition_levels": [], "formation_energy_with_fermi_level_at_valence_band_top_eV": {"0": 3.33}, "formation_energy_with_fermi_level_in_mid_gap_eV": 3.33, "growth_for_these_energies": {"favours_the_defect": "most", "chemical_potentials_from_elements_at_0_K_eV": {"N": -1.03, "As": -0.89}, "in_equilibrium_with": ["N₂ gas at 1000 K and 1 bar", "elemental Pt"]}}, "structure": {"cell": {"a": 6.009}, "sites": [["Pt", "4a", 0, 0, 0], ["As", "8c", 0.384, 0.384, 0.384]], "relaxed_in": "r²SCAN", "starting_structure": "a measured one from the Crystallography Open Database"}, "ground_state": {"method": "r²SCAN", "program": "our DFT code", "energy_above_hull_meV_per_atom": 0, "magnetic_order": "none"}, "notes_on_the_results": {"notes": ["Charges from +2 to −2 were calculated, in a supercell of 48 atoms whose images lie 10.4 Å apart. There, at one mean-value k-point, away from Γ, VASP relaxed 15 defect structures with PBEsol, and then, with r²SCAN, the best at each charge that the defect held. A relaxation stops, often at its first step in the second functional, once it is predicted to gain under 4 meV more in the first or 8 meV in the second, and that gain is counted. One that runs out of steps may have up to 50 meV left. The size correction (after Kumagai and Oba) uses a static permittivity of 27.", "Aligned by the mean electrostatic potential, HSE06's valence-band top lies 0.13 eV below r²SCAN's, and its conduction-band bottom 0.13 eV above r²SCAN's, whose gap is 0.35 eV with the supercell's settings. These values leave out spin–orbit coupling, which widens the ground state's gap by 0.02 eV. Unless it is said below, a deep level stays put while those edges move, so its depth changes by that edge's shift.", "The defect is neutral at every Fermi level, with no level in the gap.", "At a charge of 0, it has 1 As at 1.95 Å and 3 Pt at 2.43 Å, where As had 1 As at 2.42 Å and 3 Pt at 2.51 Å.", "The remaining notes are on the crystal's structure and ground state.", "In r²SCAN, a gap as narrow as this crystal's is often half the real one, or less."]}, "run_times": {"this_property": ["Our DFT code, r²SCAN single point (12 atoms, 54 k-points): 7 s on 4 vCPUs (AMD EPYC).", "Our DFT code, HSE06 single point with band energies (12 atoms, 5×5×5 k-mesh, bands at 3 k-points): 2.0 min on 16 vCPUs (AMD EPYC).", "Our DFT code, r²SCAN single point with band energies (12 atoms, 5×5×5 k-mesh, bands at 4 k-points): 7 s on 4 vCPUs (AMD EPYC).", "Our DFT code, r²SCAN DFPT Γ-point phonons, permittivity and Born charges with their ground state (12 atoms, 5×5×5 k-mesh, further k-points of its own for the field's response): 61 s on 16 vCPUs (Intel Xeon).", "pydefect, finite-size charge corrections, 12 runs: 2 to 3 s each on 4 vCPUs (AMD EPYC), summing to 25 s.", "Its runs, timed or not, include those on the perfect crystal, and any on an element, but not those behind its hull of competing phases."]}}